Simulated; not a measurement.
{"formula": "MgO", "space_group": "Fm-3m", "property": "core-level binding energy in X-ray photoemission", "of": {"line": "O 1s"}, "method": {"name": "HSE06 without the valence electrons' spin–orbit coupling, with a core electron taken out of one atom in a supercell of 54 atoms, and the valence electrons relaxed (ΔSCF)", "program": "dft", "known_error": "In our tests without moments, this calculation in HSE06 missed 25 measured lines of B to Ti by 0.45 eV on average, mostly on the low side."}, "notes": ["The hole leaves the supercell charged. The DFT code adds 0.87 eV for its periodic images, with the electrons' permittivity of 3.0 that it gives in r²SCAN.", "Counted from the valence band's top, an energy tells as much of that top as of the atom's charge, and a spectrum that is counted from the Fermi level would lie higher.", "The energies are the calculation's own, with no measured line to set their scale. In the supercell, the DFT code's search for a lower state of the electrons was off. Satellites, vibrations and surfaces are left out.", "The remaining notes are on the crystal's structure and ground state.", "The gap in r²SCAN is typically 20 to 30% too narrow, by our tests."], "caution": "The crystal's structure or ground state is in some doubt; see the notes after the results.", "values": {"binding_energy_from_the_valence_band_top_eV": 526.76, "counted_from": "the valence band's top"}, "structure": {"cell": {"a": 4.204}, "sites": [["Mg", "4a", 0, 0, 0], ["O", "4b", 0.5, 0.5, 0.5]], "relaxed_in": "r²SCAN", "starting_structure": "a measured one from the Crystallography Open Database"}, "ground_state": {"method": "r²SCAN", "program": "dft", "energy_above_hull_meV_per_atom": 0, "magnetic_order": "none"}, "notes_on_the_results": {"notes": ["The same calculation in plain r²SCAN gives 528.26 eV. Part of that difference is the core's own, and alike in all of the element's crystals.", "The remaining notes are on the crystal's structure and ground state.", "Learned potentials relaxed some other structures of this formula and put them higher, and DFT didn't calculate them, so one may still be lower."]}, "run_times": {"this_property": ["HSE06 single point (2 atoms, 6×6×6 k-mesh): 3 s on 16 vCPUs (AMD EPYC).", "r²SCAN DFPT permittivity and Born charges with their ground state (2 atoms, 8×8×8 k-mesh, 8×8×8 k-mesh for the density and further k-points of its own for the field's response): 3 s on 4 vCPUs (AMD EPYC).", "pydefect, image-charge correction: 1 s on 4 vCPUs (AMD EPYC).", "HSE06 ΔSCF core-level binding energy from a ground state and a spin-polarised core-hole run (54 atoms, 2×2×2 k-mesh): 3.3 min on 16 vCPUs (AMD EPYC).", "r²SCAN single point (2 atoms, 6×6×6 k-mesh): 3 s on 4 vCPUs (AMD EPYC).", "r²SCAN ΔSCF core-level binding energy from a ground state and a spin-polarised core-hole run (54 atoms, 2×2×2 k-mesh): 18 s on 16 vCPUs (AMD EPYC).", "Together these used 59 vCPU-minutes."]}}